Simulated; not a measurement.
{"formula": "Na4FePtO6", "space_group": "C2", "property": "lattice thermal conductivity", "of": {"temperature_K": 600}, "method": {"name": "the phonons' Boltzmann equation with three-phonon, four-phonon and isotope scattering but none by electrons or spins, and wave-like tunnelling between branches, on forces from r²SCAN+U", "program": "The DFT code, phono3py 4.13 and FourPhonon 1.3, with our own scripts for the force constants", "known_error": "In our test on six metals, against the lattice's part in published calculations that have the electrons' scattering, three came within 15% and three were about 2 to 4 times too high, and four carbides and nitrides that we checked for their high values were 4 to 9 times too high."}, "notes": ["The crystal is taken as perfectly ordered, and any mixing of its elements on one kind of site, as in a solid solution, would usually lower the conductivity, and greatly if their masses differ widely.", "The conductivity is a mean over directions, for the perfect lattice as it is at 0 K, whether or not that survives to this temperature.", "The force constants were fitted to the forces in 142 randomly displaced supercells, without the long-range forces of Born charges, which need a gap.", "The forces are those of the ferrimagnetic state that was calculated, at 0 K. Heat that the spins carry is left out, and so is their scattering of phonons. That scattering would lower the lattice's part, above all where the spins are disordered.", "The strongest bonds set the cubic forces' share, which says little of a loosely held atom.", "The carriers' medians are weighted by the heat that each mode carries, and that of the free path needn't be the product of the other two. These medians follow whichever modes still carry the heat, so more scattering can raise them.", "Branches are counted from the lowest at each wavevector.", "The phonons' mesh has 810 wavevectors, and a listed mode's share of the heat is that of all its equivalent wavevectors together. The modes nearest Γ also stand for the longer waves that the mesh misses, so their shares, and those of the lowest frequencies, depend on the mesh.", "Tunnelling between branches is in the conductivity, and is left out of the shares of the heat and of the medians.", "An element's sites are numbered in the order in which the structure lists them.", "The heat capacity and the diffusivity too are the vibrations' alone.", "The supercells' electrons are smeared by 0.2 eV, which weakens any anomaly that comes from the Fermi surface.", "Wavevectors q are in the reciprocal axes of the conventional cell.", "The values leave out spin–orbit coupling.", "The remaining notes are on the crystal's structure and ground state.", "r²SCAN+U can choose the wrong magnetic order, or give one to a crystal that really has none."], "caution": "Some of these results are doubtful; see the notes after them.", "values": {"conductivity_W_per_m_K": 2.6, "conductivity_by_axis_W_per_m_K": {"a": 3.1, "b": 2.7, "c": 2.2}, "principal_conductivities_W_per_m_K": [2.0, 2.7, 3.1], "isotopically_pure_conductivity_W_per_m_K": 2.6, "conductivity_in_100_nm_grains_W_per_m_K": 2.2, "conductivity_by_axis_within_one_100_nm_grain_W_per_m_K": {"a": 2.6, "b": 2.4, "c": 1.8}, "frequency_below_which_heat_is_carried_in_100_nm_grains_cm-1": {"50%": 83, "90%": 226}, "percent_of_heat_by_the_lowest_three_branches_in_100_nm_grains": 83, "lattice_thermal_diffusivity_mm2_per_s": 0.74, "isochoric_heat_capacity_MJ_per_m3_K": 3.54, "heat_carriers": {"median_free_path_nm": 11, "median_speed_km_per_s": 3.1, "median_lifetime_ps": 3.3, "percent_of_heat_capacity_that_carries_half_the_heat": 0.82}, "frequency_below_which_heat_is_carried_cm-1": {"50%": 76, "90%": 212}, "percent_of_heat_by_frequency_cm-1": {"0 to 50": 27, "50 to 100": 48, "100 to 150": 12, "150 to 200": 2, "200 to 250": 5, "250 to 300": 3, "over 300": 4}, "percent_of_heat_by_branch": {"1": 25, "2": 28, "3": 33, "4": 0, "5": 0, "6": 0, "7 to 36": 13}, "modes_that_carry_the_most_heat": [{"branch": 3, "at": "q = (1/9, 0, 0)", "equivalent_wavevectors": 2, "frequency_cm-1": 43, "speed_km_per_s": 5.8, "lifetime_ps": 19, "percent_of_heat": 4.1}, {"branch": 3, "at": "q = (0, 0, 1/9)", "equivalent_wavevectors": 2, "frequency_cm-1": 38, "speed_km_per_s": 5.3, "lifetime_ps": 20, "percent_of_heat": 3.4}, {"branch": 3, "at": "q = (1/9, 1/5, −1/9)", "equivalent_wavevectors": 4, "frequency_cm-1": 62, "speed_km_per_s": 5.5, "lifetime_ps": 7.8, "percent_of_heat": 2.6}, {"branch": 2, "at": "q = (1/9, 0, −1/9)", "equivalent_wavevectors": 2, "frequency_cm-1": 28, "speed_km_per_s": 3.4, "lifetime_ps": 30, "percent_of_heat": 2.3}, {"branch": 3, "at": "q = (0, 1/5, 0)", "equivalent_wavevectors": 2, "frequency_cm-1": 44, "speed_km_per_s": 6.0, "lifetime_ps": 7.9, "percent_of_heat": 2.0}, {"branch": 1, "at": "q = (1/9, 0, −1/9)", "equivalent_wavevectors": 2, "frequency_cm-1": 27, "speed_km_per_s": 3.3, "lifetime_ps": 26, "percent_of_heat": 1.8}, {"branch": 3, "at": "q = (1/9, 1/5, 0)", "equivalent_wavevectors": 4, "frequency_cm-1": 63, "speed_km_per_s": 5.8, "lifetime_ps": 4.4, "percent_of_heat": 1.7}, {"branch": 2, "at": "q = (0, 1/5, 1/9)", "equivalent_wavevectors": 4, "frequency_cm-1": 36, "speed_km_per_s": 3.4, "lifetime_ps": 10, "percent_of_heat": 1.3}], "heat_capacity_weighted_anharmonic_linewidth_percent_of_frequency": 4.8, "cubic_forces_at_classical_thermal_displacements_percent_of_harmonic": 25, "four_phonon_percent_of_heat_carrying_phonons_scattering": 12, "tunnelling_percent_of_conductivity": 18}, "structure": {"cell": {"a": 5.384, "b": 9.32, "c": 5.604, "beta": 109.09}, "sites": [["Na", "2a", 0, 0, 0], ["Na", "2a", 0, 0.3163, 0], ["Na", "2a", 0, 0.6588, 0], ["Na", "2b", 0, 0.1578, 0.5], ["Fe", "2b", 0, 0.4909, 0.5], ["Pt", "2b", 0, 0.8253, 0.5], ["O", "4c", 0.2034, 0.6597, 0.708], ["O", "4c", 0.2485, 0.4731, 0.2914], ["O", "4c", 0.2433, 0.8413, 0.2931]], "relaxed_in": "r²SCAN+U (U = 2.5 eV on Fe)", "starting_structure": "a guess, made by putting other elements into another crystal's structure, and relaxing or resizing it with learned potentials"}, "ground_state": {"method": "r²SCAN+U", "program": "dft", "energy_above_hull_meV_per_atom": 16, "magnetic_order": "ferrimagnetic", "kind_of_order_is_decided_in_this_method": false}, "notes_on_the_results": {"notes": ["The direction of the lowest principal value lies 3° from the normal to a and b.", "In r²SCAN+U the crystal has no gap, or one of under 0.1 eV. Heat that electrons carry, which is most of a good metal's, is left out, and so is their scattering of phonons. In our test, InAs, InSb and black phosphorus, whose calculated gaps are under 0.1 eV, came within 13% of their measured conductivities. Cu, TiC and θ-TaN came within 15% of the lattice's part in published calculations that have that scattering, but W was 4 times as high. Al was about 2 to 3.5 times as high as published even without it. TiN, HfN, TaC and NbC, which were checked for their high values, were 4 to 9 times as high as published lattice parts.", "The conductivity would be 12% higher without four-phonon scattering, and unchanged in the relaxation-time approximation.", "Our own correction for the longest sound waves, which phono3py's mesh samples poorly, gives 10% of the conductivity.", "The grains' walls are taken to scatter every phonon. The conductivity in grains includes 0.47 W/(m K) of tunnelling, which was calculated again with the walls' scattering added to the modes' widths. The values by axis within one grain include tunnelling.", "Tunnelling isn't calculated again for the mean values without four-phonon scattering and with one isotope of each element, but is held at 0.47 W/(m K).", "By the fitted force constants, the lowest optical mode at Γ is 134 cm⁻¹, with 85% of its kinetic energy on Na (44% on Na2 and 23% on Na3) and 10% on Pt; and the lowest mode of the waves that double the cell, at q = (0, 0, 1/2), is 66 cm⁻¹, moving the atoms mostly along b, with 56% of its kinetic energy on Pt, 21% on O and 17% on Fe. A mode can be low because its atoms are heavy, so these shares needn't show which atom is held most loosely.", "At 600 K its phonons are strongly damped. Heat then also shifts their frequencies, which is left out, and can change the value by a third or more.", "A separate calculation of its harmonic spectrum, by frozen waves, found no imaginary mode at its own wavevectors.", "The remaining notes are on the crystal's structure and ground state.", "The magnetic order is undecided, since the lowest states are too close to rank with confidence.", "The ground state's Fermi level lies about 0.2 eV below a gap of about 2.0 eV, with 1 hole between them for every 12 atoms.", "The crystal comes out as a metal with its U, which suits insulators: a U favours moments, and an order of charges or orbitals that would open a gap can be missed."]}, "run_times": {"this_property": ["Drawing of randomly displaced supercells: 3 s on 4 vCPUs (AMD EPYC).", "r²SCAN+U single point, 146 runs (spin-polarised): from 16 s (36 atoms, 36 k-points) to 3.9 min (60 atoms, 40 k-points) on 16 vCPUs, summing to 2.9 h.", "phono3py and FourPhonon, phonon Boltzmann transport with three-phonon scattering and randomly sampled four-phonon processes, after a fit of force constants to given forces (12 atoms, 810 three-phonon q-points): 8.4 min on 16 vCPUs (AMD EPYC).", "Together these used 48 vCPU-hours."]}}